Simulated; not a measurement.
{"step": "TiF4* → TiF3* + F*", "covered_by": "H*, 24 in the cell, or 17.6 a nm²", "face": "C54-TiSi₂(111)", "about": "Part of a network of reactions for the thermal atomic layer deposition of TiSi2 on itself. The slab was cut from the crystal at rev-vdW-DF2's lattice (a = 4.805, b = 8.267, c = 8.541 Å), and is 6.9 Å thick, with its lowest 42% of atoms held and Si outermost. In rev-vdW-DF2 it had the lowest surface energy of 26 endings of 9 low-index faces that aren't polar, each in its smallest cell, at chemical potentials midway between those of the film's equilibria with its two neighbouring solids. In rev-vdW-DF2's tests of this slab with Cl, CO and an adatom, a finer k-mesh than the energies' moved an energy of adsorption by up to 0.01 eV (1.1%), a wider cell (where the site was the same) by 0.006 eV (0.5%), and more held layers by 0.04 eV (3.5%), where the percentages are of those energies' mean size. The film is taken to be this form of the crystal, though it may grow in another, or be amorphous.", "method": "Plane-wave PAW DFT in our DFT code. rev-vdW-DF2 made the structures and vibrations, from starts that learned potentials proposed, and r²SCAN+rVV10, optB88-vdW and RPBE are single points on those structures. optB88-vdW is close kin to rev-vdW-DF2, so their agreement shows little. RPBE has no dispersion, so it binds large fragments too weakly, to the slab and to each other. A star marks what is adsorbed. Energies are electronic, with no zero-point energy unless they say so. PET-MAD ran with D3 dispersion. The slab is Ti24Si48, with its lowest 30 atoms held, in a cell of 1.36 nm² by 25 Å, with a dipole correction. Its k-mesh is 2×2 shifted for structures and 3×3 for energies, which are extrapolated from a Gaussian smearing of 0.2 eV. Each energy had a search for lower electronic states. rev-vdW-DF2's also tested for a magnet, and the other methods have spin only where it found one. In a bond or a structure the slab's atoms are marked (s) and the layer's (l), and z is from the slab's highest atom under the layer alone. Atoms count as bonded within 1.22 times the sum of their covalent radii plus 0.1 Å, and hollows of different stacking aren't told apart. Wavenumbers are with the slab held still, so by the reduced mass the stretch of a bond to one of its atoms is too low, by up to about half where that atom is much the lighter. The layer is held still too, so the stretch of a heavy atom's bond to one of its light atoms can be several times too low. The layer's copies are spectators, and whatever the equation names is added to them. Every structure has that same count, which stay whole on the slab but are arranged anew, and its energy is taken against the layer alone, as its own search arranged it, which needn't be the lowest way. What is added can squeeze the spectators into the rest of a small cell, which can cost more than on a wide face at this coverage. Only a metal atom that is added, bare or in a complex, may bond to spectators, and not if one of its ligands is their like. Any other bond to one counts as another species, and so as another step. Whether such a layer would form, or last at a process's temperature, isn't tested here. Each reactant and product is at its lowest found, in a cell of its own with the whole layer. But TiF4* was sought by landing the free molecule, so a lower form may lie behind a barrier. A path may pass through such a form, and the values still count from the given one.", "the_layer_alone_in_rev-vdW-DF2": {"copies_by_their_bonds": {"H to 1 Si and 1 Ti": 13, "H to 1 Si": 8, "H to 2 Ti": 2, "H to 1 Si and 2 Ti": 1}, "it_rebuilds_the_face": "It moves atoms of the slab by up to about 1.5 Å."}, "search": "The learned potential PET-MAD began 18 scans and 40 guesses with the bonds half made, tried tops in 80 further arrangements of the spectators, and refined the lowest. DFT tried 3 of its lowest paths, and a lower one may exist. Moves between sites, of the spectators too, are taken to be faster than the step.", "known_errors": ["Against 15 barriers of small molecules on Ru, Rh, Ir and NiAl, derived from measurements (three are those of functionals that match molecular beams, one of them RPBE), the mean absolute error was 0.41 eV (46% of the mean size) in rev-vdW-DF2, 0.50 (55%) in r²SCAN+rVV10, 0.35 (39%) in optB88-vdW and 0.16 (18%) in RPBE. On average rev-vdW-DF2 put the 7 from the gas 0.56 eV (77%) too low, the 5 splittings on the surface 0.29 eV (31%) too low and the 3 recombinations 0.28 eV (22%) too high. In rev-vdW-DF2, 29 differences between them of over 0.2 eV (0.87 on average) were 58% off, and 86% had the right sign. So rev-vdW-DF2 missed our pass mark (0.2 eV and 25%, with differences under 50% off and 85% right in sign). RPBE met it. Trends between faces are barely tested. No measured case had a halogen, a precursor or a large ligand, or was on Mo or a silicide.", "In all 26 whole reactions that were checked against tabulated enthalpies (of metal halides, carbonyls and RuO₄), all four methods put the way from the gaseous precursor to the film too far uphill, by a mean 1.6 to 1.9 eV a molecule (47% to 57% of the mean size). Their spread doesn't show this error, and how it's shared among the steps is unknown.", "That check is of clean faces. Among spectators only two values were checked, water's binding among O on Ru and CO's barrier to burning among O on Rh (with 0.44 of a layer, against the measured 0.5), and the mean absolute error was 0.18 eV (20% of the mean size) in rev-vdW-DF2, 0.33 (37%) in r²SCAN+rVV10, 0.18 (21%) in optB88-vdW and 0.27 (30%) in RPBE. These are too few for a pass.", "A lower arrangement may exist. A fragment that is no step's reactant has seldom had such a start.", "Of 161 random states and tops on covered faces, a search twice as long from another seed found one lower by over 0.1 eV for 29 (18%), by 1.12 eV at most, and only a higher one for 25. It found one for 1 of the 2 that had none.", "In 14 random cases with no spin in the narrower cells, VASP's r²SCAN+rVV10 gave the saddles' heights over their two ends within 0.008 eV of this program's on average (1.0% of their mean size), and 0.04 eV at worst."], "outcome": "The top is a saddle that was converged on DFT's forces, with a negative curvature along its mode. DFT relaxations from its two sides gave the structures before and after it. Those could stop at 0.05 eV/Å, so either may be a shelf and no true minimum.", "top_above_the_reactants_eV": {"covered": {"rev-vdW-DF2": 0.92, "r²SCAN+rVV10": 0.88, "optB88-vdW": 0.92, "RPBE": 1.26, "range": "0.38 eV, 38% of their mean size (0.04 eV without RPBE)"}, "clean": {"rev-vdW-DF2": 0.17, "r²SCAN+rVV10": 0.16, "optB88-vdW": 0.12, "RPBE": 0.58}}, "top_above_the_free_molecule_eV": {"covered": {"rev-vdW-DF2": 0.67, "r²SCAN+rVV10": 0.57, "optB88-vdW": 0.57, "RPBE": 1.37, "range": "0.80 eV, 101% of their mean size (0.10 eV without RPBE)", "signs": "agree"}, "clean": {"rev-vdW-DF2": -0.05, "r²SCAN+rVV10": -0.12, "optB88-vdW": -0.19, "RPBE": 0.68}}, "rise_of_the_top_from_the_clean_face_eV": {"rev-vdW-DF2": 0.72, "r²SCAN+rVV10": 0.69, "optB88-vdW": 0.76, "RPBE": 0.7, "range": "0.07 eV, 10% of their mean size (0.07 eV without RPBE)", "signs": "agree"}, "rates": {"about": "By transition-state theory, at kT/h over the highest in free energy of the top and the two sides, with no tunnelling, diffusion or count of equivalent paths. Where two fragments meet, a constant is per site, and is to be multiplied by both coverages. The adsorbate's atoms vibrate harmonically on a rigid slab, with imaginary modes and those under 50 cm⁻¹ raised to that, which understates the entropy of what is loosely bound. They leave out the layer's own vibrations and the entropy of its arrangements. The products apart have no energy here, so no rise to them is counted.", "°C": [200, 300, 400], "forward": {"rev-vdW-DF2_zero_point_change_to_the_top_eV": 0.0, "rev-vdW-DF2_prefactor_over_the_top_at_300_°C_per_s": "1.4e+11", "log10_rate_constant_per_s": {"rev-vdW-DF2": [1.4, 3.1, 4.3], "r²SCAN+rVV10": [1.9, 3.5, 4.6], "optB88-vdW": [1.4, 3.1, 4.3], "RPBE": [-2.2, 0.1, 1.7], "range": [4.1, 3.4, 2.9], "range_without_RPBE": [0.5, 0.4, 0.3]}}, "from_the_gas": {"about": "Of an ideal gas that is trapped at every collision, and then either leaves or takes this step, on 15 sites a nm². It assumes a free way to where the path begins, which may be a ready hole in the layer, so the real chance may be orders of magnitude lower.", "collisions_per_site_and_s_at_10_Pa": [7300.0, 6600.0, 6100.0], "log10_chance_per_collision_if_the_way_in_is_free": {"rev-vdW-DF2": [-11.4, -10.0, -8.9], "r²SCAN+rVV10": [-10.4, -9.1, -8.2], "optB88-vdW": [-10.4, -9.1, -8.2], "RPBE": [-18.9, -16.2, -14.2], "range": [8.5, 7.1, 6.0], "range_without_RPBE": [1.0, 0.9, 0.7]}}}, "in_rev-vdW-DF2": {"apart": {"TiF4*": "it lies clear of the slab"}, "along_the_path": {"before": {"eV_against_the_top_on_the_structures_mesh": -0.28, "parting_Ti1–F5_Å": 2.03, "bonded": "F to 1 Si; Ti to a spectator's H"}, "top": {"eV_against_the_top_on_the_structures_mesh": 0.0, "parting_Ti1–F5_Å": 3.6, "bonded": "Ti to 1 Si; F to 1 Si; Ti to a spectator's H"}, "after": {"eV_against_the_top_on_the_structures_mesh": -0.33, "parting_Ti1–F5_Å": 5.57, "bonded": "Ti to 1 Si and 1 Ti; F to 1 Si"}}, "at_the_top": {"bonds_to_the_slab_Å": {"Ti1–Si(s)": [2.71], "F5–Si(s)": [1.66]}, "own_bonds_Å": {"Ti1–F2": 1.77, "Ti1–F3": 1.77, "Ti1–F4": 1.77}, "bader_charge_e": -0.57, "bader_charges_e": {"Ti1": 2.12, "F2": -0.59, "F3": -0.61, "F4": -0.61, "F5": -0.88}, "work_function_eV": {"the_layer_alone": 4.68, "with_it": 5.13}, "wavenumbers_cm-1": "9i 36 59 110 117 130 150 183 198 198 264 548 661 724 734", "to_the_nearest_spectators_Å": ["Ti1–H(l) 1.88", "Ti1–H(l) 2.15", "F5–H(l) 2.28"], "structure_Å": "Ti1 0.00 0.00 2.31; F2 0.74 -1.07 3.51; F3 -1.73 0.02 2.67; F4 0.70 1.62 2.51; F5 3.23 -0.19 0.73; Si(s) -0.14 -0.93 -0.23; Si(s) 3.08 -0.21 -0.93; H(l) 0.62 -1.32 1.13; H(l) -0.01 0.62 0.25; H(l) 4.75 -1.81 0.25"}}, "notes": ["In RPBE the reactant lies above the free molecule at this structure, so barriers and rates from that state mean little there."], "notes_on_the_results": {"doubts": ["TiF4*, with the layer, moves an atom of the slab by about 1.48 Å, so it doesn't simply lie on the face as that was cut.", "The top, with the layer, moves an atom of the slab by about 1.44 Å, so it doesn't simply lie on the face as that was cut."]}, "run_times": ["a search for a fragment's layers with the learned potential PET-MAD (104 atoms): 2,263 s on 16 vCPUs (AMD EPYC).", "anneals by molecular dynamics, and relaxations with a learned potential, and not DFT (96 atoms): 98 s on one shared H100.", "relaxations with a learned potential, and not DFT (96 atoms): 1 s on one shared H100.", "rev-vdW-DF2 relaxation of a slab in our DFT code, 5 runs (96 atoms): 48 to 67 s each on 16 vCPUs (AMD EPYC).", "rev-vdW-DF2 single point on a slab in our DFT code, with a search for lower electronic states, 4 runs (96 to 101 atoms): 20 to 228 s each on 16 vCPUs (AMD EPYC).", "a search for a fragment's poses with the learned potential PET-MAD (77 atoms): 399 s on 16 vCPUs (AMD EPYC).", "a search for a step's saddles with the learned potential PET-MAD, 2 runs (77 to 101 atoms): 1,590 to 1,750 s each on 16 vCPUs (AMD EPYC).", "a search for a fragment's poses among spectators with the learned potential PET-MAD (101 atoms): 658 s on 16 vCPUs (Intel Xeon).", "rev-vdW-DF2 search for a saddle and its ends in our DFT code, with the learned potential PET-MAD choosing the steps (101 atoms): 1,844 s on 16 vCPUs (Intel Xeon).", "r²SCAN+rVV10 single point on a slab in our DFT code, with a search for lower electronic states, 2 runs (96 to 101 atoms): 158 to 171 s each on 16 vCPUs (Intel Xeon).", "optB88-vdW single point on a slab in our DFT code, with a search for lower electronic states, 2 runs (96 to 101 atoms): 31 to 34 s each on 16 vCPUs (AMD EPYC, Intel Xeon).", "RPBE single point on a slab in our DFT code, with a search for lower electronic states, 2 runs (96 to 101 atoms): 43 to 54 s each on 16 vCPUs (Intel Xeon).", "rev-vdW-DF2 force constants of an adsorbate by finite differences in our DFT code (101 atoms): 283 s on 16 vCPUs (AMD EPYC)."]}